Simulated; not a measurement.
{"formula": "Ca2Sc2CBi2", "space_group": "I4/mmm", "property": "band gap", "method": {"name": "HSE06, without phonons or spin–orbit coupling, but for the values that name the coupling", "program": "dft", "known_error": "In our tests HSE06 closed several narrow gaps, of up to 0.3 eV, and an optical one of 0.75 eV. A zero can also be false where the real crystal has a lower symmetry."}, "structure": {"cell": {"a": 4.595, "c": 16.149}, "sites": [["Ca", "4e", 0, 0, 0.1596], ["Sc", "4c", 0, 0.5, 0], ["C", "2a", 0, 0, 0], ["Bi", "4e", 0, 0, 0.3653]], "relaxed_in": "r²SCAN", "starting_structure": "a calculated one from the Alexandria database"}, "values": {"band_gap_eV": 0.0, "band_gap_with_spin_orbit_eV": 0.0}, "ground_state": {"method": "r²SCAN", "program": "dft", "energy_above_hull_meV_per_atom": 0, "band_gap_eV": 0.0, "band_gap_with_spin_orbit_eV": 0.0, "magnetic_order": "none"}, "notes_on_the_results": {"notes": ["The valence and conduction bands overlap, by at least 0.23 eV.", "When HSE06 is made self-consistent with spin–orbit coupling, any gap is still under 0.05 eV.", "The remaining notes are on the crystal's structure and ground state.", "Spin–orbit coupling takes the ground state's density of states at the Fermi level from 0.03 to 0.05 per eV per atom."]}, "run_times": {"this_property": ["HSE06 single point with band energies (7 atoms, 147 k-points, bands at 3 k-points): 73 s on 16 vCPUs (AMD EPYC).", "HSE06+SOC single point with band energies (7 atoms, 147 k-points, bands at 1 k-point): 6.3 min on 16 vCPUs (AMD EPYC).", "Together these used 2.0 vCPU-hours."]}}